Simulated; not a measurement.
{"fragment": "Mo", "formula": "Mo", "covered_by": "C*, 8 in the cell, or 7.2 a nm²", "face": "Mo(321)", "about": "Part of a network of reactions for the thermal atomic layer deposition of Mo on itself. The slab was cut from the crystal at rev-vdW-DF2's lattice (a = 3.149 Å), and is 8.2 Å thick, with its lowest 45% of atoms held. It has narrow (110) terraces, between close-packed steps. In rev-vdW-DF2's tests of this slab with Cl, CO and an adatom, a finer k-mesh than the energies' moved an energy of adsorption by up to 0.02 eV (0.9%), a wider cell (where the site was the same) by 0.010 eV (0.5%), and more held layers by 0.007 eV (0.4%), where the percentages are of those energies' mean size.", "method": "Plane-wave PAW DFT in our DFT code. rev-vdW-DF2 made the structures and vibrations, from starts that learned potentials proposed, and r²SCAN+rVV10, optB88-vdW and RPBE are single points on those structures. optB88-vdW is close kin to rev-vdW-DF2, so their agreement shows little. RPBE has no dispersion, so it binds large fragments too weakly, to the slab and to each other. A star marks what is adsorbed. Energies are electronic, with no zero-point energy unless they say so. PET-MAD ran with D3 dispersion. The slab is Mo66, with its lowest 30 atoms held, in a cell of 1.11 nm² by 22.5 Å, with a dipole correction. Its k-mesh is 2×2 shifted for structures and 3×3 for energies, which are extrapolated from a Gaussian smearing of 0.2 eV. Each energy had a search for lower electronic states. rev-vdW-DF2's also tested for a magnet, and the other methods have spin only where it found one. In a bond or a structure the slab's atoms are marked (s) and the layer's (l), and z is from the slab's highest atom under the layer alone. Atoms count as bonded within 1.22 times the sum of their covalent radii plus 0.1 Å, and hollows of different stacking aren't told apart. Wavenumbers are with the slab held still, so by the reduced mass the stretch of a bond to one of its atoms is too low, by up to about half where that atom is much the lighter. The layer is held still too, so the stretch of a heavy atom's bond to one of its light atoms can be several times too low. The layer's copies are spectators, and whatever the equation names is added to them. Every structure has that same count, which stay whole on the slab but are arranged anew, and its energy is taken against the layer alone, as its own search arranged it, which needn't be the lowest way. What is added can squeeze the spectators into the rest of a small cell, which can cost more than on a wide face at this coverage. Only a metal atom that is added, bare or in a complex, may bond to spectators, and not if one of its ligands is their like. Any other bond to one counts as another species, and so as another step. Whether such a layer would form, or last at a process's temperature, isn't tested here.", "the_layer_alone_in_rev-vdW-DF2": {"copies_by_their_bonds": {"C to 5 Mo": 6, "C to 4 Mo": 2}, "it_rebuilds_the_face": "It moves atoms of the slab by up to about 0.9 Å."}, "known_errors": ["Against 9 binding energies of H, O and small molecules on Ru, Rh and Ir, derived from measurements, the mean absolute error was 0.33 eV (29% of the mean size) in rev-vdW-DF2, 0.49 (43%) in r²SCAN+rVV10, 0.33 (29%) in optB88-vdW and 0.29 (25%) in RPBE. In rev-vdW-DF2, all of them were too strong. RPBE's error is mostly that of NH₃ and two alkanes, which it binds too weakly or not at all. In rev-vdW-DF2, 7 differences between them of over 0.2 eV (0.61 on average) were 25% off, and 100% had the right sign. So rev-vdW-DF2 missed our pass mark (0.2 eV and 25%, with differences under 50% off and 85% right in sign). Trends between faces are barely tested. No measured case had a halogen, a precursor or a large ligand, or was on Mo or a compound.", "That check is of clean faces. Among spectators only two values were checked, water's binding among O on Ru and CO's barrier to burning among O on Rh (with 0.44 of a layer, against the measured 0.5), and the mean absolute error was 0.18 eV (20% of the mean size) in rev-vdW-DF2, 0.33 (37%) in r²SCAN+rVV10, 0.18 (21%) in optB88-vdW and 0.27 (30%) in RPBE. These are too few for a pass.", "A lower arrangement may exist. A fragment that is no step's reactant has seldom had such a start.", "Of 161 random states and tops on covered faces, a search twice as long from another seed found one lower by over 0.1 eV for 29 (18%), by 1.12 eV at most, and only a higher one for 25. It found one for 1 of the 2 that had none.", "In 14 random cases with no spin in the narrower cells, VASP's r²SCAN+rVV10 gave the saddles' heights over their two ends within 0.008 eV of this program's on average (1.0% of their mean size), and 0.04 eV at worst."], "search": "The learned potential PET-MAD relaxed 62 starts, and then 64 changes to the lowest. Some were set aside, as two spectators came within bonding distance (3 starts). Another learned potential relaxed the lowest again. DFT relaxed 2 of the proposed structures.", "reaction": "Mo(solid) → Mo*", "its_energy_eV": {"covered": {"rev-vdW-DF2": -0.79, "r²SCAN+rVV10": -0.82, "optB88-vdW": -0.78, "RPBE": -0.81, "range": "0.04 eV, 5% of their mean size (0.04 eV without RPBE)", "signs": "agree"}, "clean": {"rev-vdW-DF2": 0.53, "r²SCAN+rVV10": 0.58, "optB88-vdW": 0.5, "RPBE": 0.5}}, "rise_from_the_clean_face_eV": {"rev-vdW-DF2": -1.31, "r²SCAN+rVV10": -1.4, "optB88-vdW": -1.27, "RPBE": -1.3, "range": "0.13 eV, 10% of their mean size (0.13 eV without RPBE)", "signs": "agree"}, "in_rev-vdW-DF2": {"bonded": "Mo to 7 Mo; Mo to a spectator's C (×2)", "bonded_on_the_clean_face": "Mo to 6 Mo", "bonds_to_the_slab_Å": {"Mo1–Mo(s)": [2.6, 2.6, 2.65, 2.97, 2.98, 3.03, 3.21]}, "bader_charge_e": 0.54, "work_function_eV": {"the_layer_alone": 4.57, "with_it": 4.48}, "wavenumbers_cm-1": "155 186 194", "to_the_nearest_spectators_Å": ["Mo1–C(l) 2.14", "Mo1–C(l) 2.19", "Mo1–C(l) 3.39"], "structure_Å": "Mo1 0.00 0.00 0.41; Mo(s) 0.91 -1.60 -1.92; Mo(s) -1.07 0.14 -1.96; Mo(s) -0.45 2.59 -0.99; Mo(s) 1.88 1.07 -1.04; Mo(s) 2.90 -1.15 -0.33; Mo(s) -2.91 -0.57 -0.21; Mo(s) -0.83 -2.45 -0.14; C(l) 1.11 -1.83 0.47; C(l) -1.75 1.21 -0.13; C(l) 1.40 3.01 -0.27"}, "notes_on_the_results": {"doubts": ["Mo*, with the layer, moves an atom of the slab by about 1.14 Å, so it doesn't simply lie on the face as that was cut."]}, "run_times": ["a search for a fragment's layers with the learned potential PET-MAD (84 atoms): 1,923 s on 16 vCPUs (AMD EPYC).", "anneals by molecular dynamics, and relaxations with a learned potential, and not DFT (74 atoms): 122 s on one shared H100.", "relaxations with a learned potential, and not DFT, 2 runs (74 to 75 atoms): 1 s each on one shared H100.", "rev-vdW-DF2 relaxation of a slab in our DFT code, 7 runs (74 to 75 atoms): 53 to 173 s each on 16 vCPUs (AMD EPYC, Intel Xeon).", "rev-vdW-DF2 single point on a slab in our DFT code, with a search for lower electronic states, 3 runs (74 to 75 atoms): 27 to 623 s each on 16 vCPUs (AMD EPYC, Intel Xeon).", "a search for a fragment's poses with the learned potential PET-MAD (67 atoms): 94 s on 16 vCPUs (AMD EPYC).", "a search for a fragment's poses among spectators with the learned potential PET-MAD (75 atoms): 458 s on 16 vCPUs (AMD EPYC).", "r²SCAN+rVV10 single point on a slab in our DFT code, with a search for lower electronic states, 2 runs (74 to 75 atoms): 163 to 172 s each on 16 vCPUs (AMD EPYC).", "optB88-vdW single point on a slab in our DFT code, with a search for lower electronic states, 2 runs (74 to 75 atoms): 64 to 102 s each on 16 vCPUs (AMD EPYC, Intel Xeon).", "RPBE single point on a slab in our DFT code, with a search for lower electronic states, 2 runs (74 to 75 atoms): 45 to 51 s each on 16 vCPUs (AMD EPYC).", "rev-vdW-DF2 force constants of an adsorbate by finite differences in our DFT code (75 atoms): 187 s on 16 vCPUs (Intel Xeon)."]}